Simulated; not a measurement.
{"property": "XPS core-level shifts at a defect", "host": "wurtzite GaN", "formula": "GaN", "space_group": "P6_3mc", "defect": "O on a site of N next to a vacancy of Ga", "symbol": "O_N–v_Ga(-2)", "charge": -2, "series": ["Core-level shifts of O in wurtzite GaN", "Core-level shifts of the host's atoms around a guest on a site of N next to a vacancy of Ga in wurtzite GaN"], "method": "Every value is calculated by DFT, and not measured, in the plane-wave PAW program VASP 6.6.1. The cell has 156 sites, on a lattice from r²SCAN in our DFT code, with one mean-value k-point, a cutoff of 410 eV, a finer grid for the density than usual and the PAW files Ga_d_GW, N and O. The start is the lowest state of this charge in an earlier search of many sites, shapes and spins, in r²SCAN and HSE06. Its relaxation is in the meta-GGA r²SCAN, as a closed shell. That state's bonds, charges and core levels are used to choose at most three atoms, within 5.5 Å of the defect. On that structure, r²SCAN, the screened hybrid HSE06 and the GGA PBEsol give each one's binding energy as the difference of two total energies (ΔSCF), without and with a whole core hole. Its electron leaves the cell, the valence electrons relax, and the atoms and the other core electrons are held. The hole has no spin, and there is no spin–orbit coupling. Such an energy holds a constant of the PAW file, so only its shift is given, from a reference in the same supercell. Our own code aligns each cell with the perfect one by its far atoms' core levels, and takes out the potential of a charged defect's images, as Kumagai and Oba's point charges (Phys. Rev. B 89, 195205) in the crystal's calculated static permittivity. Bader charges are from critic2, with the smooth valence density summed in the whole density's basins, so they can differ from all-electron ones. The warm-ups start from neutral atoms' density, which in a charged cell draws a harmless warning from VASP's mixer (BRMIX).", "definitions": "A positive shift is to a higher binding energy. It's that between two peaks of one sample, with one Fermi level, in the limit of few defects. A defect that moves the Fermi level also moves all the peaks together, which isn't counted. A charged defect's own potential is counted, with no screening by free carriers or by a nearby defect of the other sign. The initial-state part is from the Kohn–Sham core level in the ground state, and the screening part is the rest, which is negative where the electrons screen the hole better than at the reference. The final state is the one that an SCF with a closed shell reached, and there are no satellites, widths or intensities. Few atoms lie beside a dilute defect, so a shift doesn't show that its peak could be seen. A small v is a vacancy.", "lab_check": "This method missed its lab check, whose mark was a mean miss of 25%. On 36 shifts of a host's atom with one or two known bonds changed, r²SCAN's mean miss was 0.63 eV, or 56% of the measured shifts' mean size (59% in HSE06 and 52% in PBEsol). Of the 34 that were measured at 0.3 eV or more, it gave 33 the right sign and 1 almost no shift, but it gave the smaller shift of Si–H in silicon the wrong sign. All are lines of O, C, Si, Ge or As, so no metal's line was checked, and none was measured at a lone defect in a bulk crystal. They are of the same bond at a surface, at an interface or in a film, where its strain, screening and charge differ. Our shift was too large in 13 of the 14 where our defect was charged (mostly O–H), and too small in 15 of the 22 where it was neutral. On 6 shifts between two forms of a guest, mostly in heavily doped or implanted samples, r²SCAN's mean miss was 2.55 eV (89%), with every sign right. Most of that miss is from two shifts in SiO₂ between forms of opposite charge, which it made about 2.5 times too large.", "known_error": "In our tests in r²SCAN, a cell about twice as large moved 35 shifts at 16 charged defects by a mean 0.02 eV (1.5% of their mean size) and at most 0.08, and 12 shifts at 6 neutral ones by a mean 0.04 eV (6%) and at most 0.15, at a deep defect in silicon. A cutoff of 600 eV with harder PAW files for the light elements moved 20 shifts by a mean 0.01 eV (0.7%). Like atoms' core levels in the perfect cells differ by up to 0.04 eV, and mostly by under 0.01, so a shift of under 0.1 eV means little. Searching 61 defects again, with three times the random moves, found a lower state at 7 of their 183 stable charges (4%).", "lines": [{"line": "O 1s", "atom": "O1", "which": "the defect's own O", "neighbours_in_r²SCAN": "3 Ga at 1.89 to 1.90 Å", "Bader_charge_in_r²SCAN_e": -1.3, "against": "the line of O_N(+1) in the same crystal", "shift_eV": {"r²SCAN": -1.93, "HSE06": -1.96, "PBEsol": -1.87}, "agreement_between_methods": "The three methods agree on the sign. They span 0.09 eV, or 5% of their mean size.", "parts_in_r²SCAN_eV": {"initial_state": -2.24, "screening": 0.31}, "alignment_and_images_included_in_r²SCAN_eV": -1.09, "reference_sites_in_r²SCAN": [{"neighbours": "4 Ga at 2.03 to 2.04 Å", "Bader_charge_e": -1.32}]}, {"line": "Ga 2p", "atom": "Ga4", "which": "the Ga whose bonds the defect changes most, or one of several such, which is on or near a site of its own, 1.9 Å from the nearest part of the defect", "neighbours_in_r²SCAN": "1 O at 1.90 Å and 3 N at 1.92 to 1.95 Å", "Bader_charge_in_r²SCAN_e": 1.68, "against": "the line of Ga in the perfect crystal", "shift_eV": {"r²SCAN": -0.36, "HSE06": -0.35, "PBEsol": -0.37}, "agreement_between_methods": "The three methods agree on the sign. They span 0.02 eV, or 6% of their mean size.", "parts_in_r²SCAN_eV": {"initial_state": -0.47, "screening": 0.11}, "alignment_and_images_included_in_r²SCAN_eV": -0.74, "reference_sites_in_r²SCAN": [{"neighbours": "4 N at 1.95 Å", "Bader_charge_e": 1.61}]}, {"line": "N 1s", "atom": "N5", "which": "the N whose bonds the defect changes most, or one of several such, which is on or near a site of its own, 2.1 Å from the nearest part of the defect", "neighbours_in_r²SCAN": "3 Ga at 1.85 Å", "Bader_charge_in_r²SCAN_e": -1.58, "against": "the line of N in the perfect crystal", "shift_eV": {"r²SCAN": -2.18, "HSE06": -2.26, "PBEsol": -2.12}, "agreement_between_methods": "The three methods agree on the sign. They span 0.14 eV, or 6% of their mean size.", "parts_in_r²SCAN_eV": {"initial_state": -2.22, "screening": 0.04}, "alignment_and_images_included_in_r²SCAN_eV": -0.74, "reference_sites_in_r²SCAN": [{"neighbours": "4 Ga at 1.95 Å", "Bader_charge_e": -1.61}]}], "structure_in_r²SCAN": {"shape": "One O lies on a 4-fold site of N, with 3 Ga at 1.89 to 1.90 Å. A 4-fold site of Ga is empty, 2.23 Å from the O.", "largest_force_eV_per_Å": 0.03, "nearest_and_most_shifted_atoms": {"columns": "atom, x, y and z (Å from the defect's middle), Bader charge (e), and initial-state shift (eV; Ga 2p, N 1s and O 1s) from its own site in the perfect crystal, or for one of the defect's own atoms from its reference", "rows": ["O1 -0.914 -0.525 -0.369 -1.30 -2.24", "Ga2 -2.292 0.542 0.375 +1.68 -0.45", "Ga3 -0.676 -2.252 0.375 +1.68 -0.46", "Ga4 -0.669 -0.385 -2.250 +1.68 -0.47", "N5 0.910 2.509 -0.316 -1.58 -2.22", "N6 2.631 -0.471 -0.316 -1.58 -2.22", "N7 0.907 0.521 2.484 -1.58 -2.18", "N8 -3.880 -0.393 -0.269 -1.62 -0.53", "N9 -2.277 -3.165 -0.267 -1.62 -0.53", "N10 -2.272 0.526 -2.864 -1.62 -0.49", "N11 -0.678 -2.231 -2.863 -1.62 -0.49", "Ga12 2.471 -0.372 2.920 +1.61 -1.10", "Ga13 0.914 2.323 2.921 +1.61 -1.10", "Ga14 2.506 -0.390 -2.162 +1.61 -1.09", "Ga15 0.916 2.363 -2.161 +1.61 -1.10", "Ga16 2.471 3.240 0.361 +1.61 -1.13", "Ga17 4.048 0.511 0.360 +1.61 -1.12", "Ga18 -0.634 3.259 0.365 +1.61 -1.10"]}, "references": {"O_N(+1)": "One O lies on a 4-fold site of N, with 4 Ga at 2.03 to 2.04 Å."}, "primitive_cell_Å": ["3.1839 0.0000 0.0000", "-1.5920 2.7574 0.0000", "0.0000 0.0000 5.1846"], "supercell_matrix": [[3, -1, 1], [-2, -3, 2], [1, -2, -2]], "nearest_image_Å": 12.6}, "run_times": ["r²SCAN relaxation in VASP, with core levels and a triplet's single point, 2 runs (155 to 156 atoms): 1,087 to 1,274 s each on 16 vCPUs (Intel Xeon).", "r²SCAN relaxation of the perfect cell in VASP, with core levels (156 atoms): 701 s on 16 vCPUs (AMD EPYC).", "r²SCAN single point in VASP, and its Bader charges in critic2, 3 runs (155 to 156 atoms): 605 to 937 s each on 16 vCPUs (AMD EPYC).", "r²SCAN single points without a core hole and with each, in VASP, from a semilocal warm-up, 4 runs (155 to 156 atoms): 970 to 2,311 s each on 16 vCPUs (AMD EPYC).", "HSE06 single point without a core hole, in VASP, from a semilocal warm-up, 3 runs (155 to 156 atoms): 1,874 to 3,015 s each on 16 vCPUs (AMD EPYC).", "HSE06 single point with a core hole, in VASP, from a semilocal warm-up, 6 runs (155 to 156 atoms): 1,786 to 3,737 s each on 16 vCPUs (AMD EPYC, Intel Xeon).", "PBEsol single points without a core hole and with each, in VASP, from a semilocal warm-up, 4 runs (155 to 156 atoms): 486 to 1,035 s each on 16 vCPUs (AMD EPYC).", "PBEsol single point without a core hole, in VASP, from a semilocal warm-up (156 atoms): 181 s on 16 vCPUs (Intel Xeon)."]}